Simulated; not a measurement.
{"formula": "FeOBr", "space_group": "Pmmn", "property": "band gap", "method": {"name": "HSE06, without phonons or spin–orbit coupling", "program": "our DFT code", "known_error": "In our tests on 44 magnetic insulators of 3d metals, HSE06 missed the measured gap, mostly an edge of absorption, by 0.7 eV on average, and was usually too wide."}, "notes": ["Whether the gap is direct is judged in the zone of the magnetic cell, which is twice as large as the crystal's primitive cell and folds its bands.", "The remaining notes are on the crystal's structure and ground state.", "A non-collinear magnetic order, of which none was calculated, may be lower.", "r²SCAN+U+rVV10 can choose the wrong magnetic order, or give one to a crystal that really has none."], "caution": "The crystal's structure or ground state is in some doubt; see the notes after the results.", "values": {"band_gap_eV": 2.28, "gap_type": "indirect, but nearly direct", "least_direct_gap_eV": 2.29, "sizes_of_the_largest_moments_within_atomic_spheres_μB": {"Fe": 3.91, "Br": 0.19, "O": 0.18}}, "structure": {"origin_choice": 2, "cell": {"a": 3.41, "b": 3.778, "c": 8.398}, "sites": [["Fe", "2a", 0.25, 0.25, 0.1057], ["O", "2b", 0.25, 0.75, 0.0414], ["Br", "2b", 0.25, 0.75, 0.6721]], "relaxed_in": "r²SCAN+U+rVV10 (U = 2.5 eV on Fe)", "starting_structure": "a calculated one from the Alexandria database"}, "ground_state": {"method": "r²SCAN+U+rVV10", "program": "our DFT code", "energy_above_hull_meV_per_atom": 16, "band_gap_eV": 1.63, "magnetic_order": "antiferromagnetic"}, "repeats": [{"of": "a hybrid functional", "report": ["VASP repeated HSE06 on the ground state's structure, at the same band edges, and found a gap of 2.29 eV. It ran on a coarse k-mesh. Its gap is corrected by the change in our DFT code's from that mesh to a finer one, which is −0.02 eV and is included in that figure.", "Moments in HSE06: Fe 3.91 (3.85 before), O 0.18 (0.18 before), Br 0.19 (0.19 before) μB, with a net moment of 0.00 μB per formula unit."], "run_times": {"this_calculation": ["Our DFT code, HSE06 single point with band energies (12 atoms, 8 k-points, bands at 2 k-points, spin-polarised): 19 s on 16 vCPUs (Intel Xeon)."]}}], "notes_on_the_results": {"notes": ["The remaining notes are on the crystal's structure and ground state.", "In rougher runs, whose k-points may differ, another magnetic order lies only 0.2 meV per Fe below the one that is given, and has a gap in r²SCAN+U+rVV10 that is about 0.4 eV wider.", "In its magnetic order, a distortion strains the crystal by up to 0.5%, which is averaged out in the structure that is given."]}, "run_times": {"this_property": ["Our DFT code, HSE06 single point with band energies (12 atoms, 36 k-points, bands at 7 k-points, spin-polarised): 21 s on 16 vCPUs (AMD EPYC)."]}}